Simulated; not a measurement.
{"step": "Ir(MeCp)(chd)* → Ir(cyclo[CH2CHCHCHCHCH])(MeCp)* + H*", "covered_by": "CO*, 9 in the cell, or 5.6 a nm²", "abbreviations": {"MeCp": "methylcyclopentadienyl, C6H7", "chd": "1,3-cyclohexadiene, C6H8"}, "face": "Ir(111)", "about": "Part of a network of reactions for the thermal atomic layer deposition of Ir on itself. The slab was cut from the crystal at rev-vdW-DF2's lattice (a = 3.859 Å), and is 11.1 Å thick, with its lowest 67% of atoms held. In rev-vdW-DF2's tests of this slab with Cl, CO and an adatom, a finer k-mesh than the energies' moved an energy of adsorption by up to 0.02 eV (1.0%), a wider cell (where the site was the same) by 0.05 eV (2.3%), and more held layers by 0.06 eV (2.9%), where the percentages are of those energies' mean size.", "method": "Plane-wave PAW DFT in our DFT code. rev-vdW-DF2 made the structures and vibrations, from starts that learned potentials proposed, and r²SCAN+rVV10, optB88-vdW and RPBE are single points on those structures. optB88-vdW is close kin to rev-vdW-DF2, so their agreement shows little. RPBE has no dispersion, so it binds large fragments too weakly, to the slab and to each other. A star marks what is adsorbed. Energies are electronic, with no zero-point energy unless they say so. PET-MAD ran with D3 dispersion. The slab is Ir150, with its lowest 100 atoms held, in a cell of 1.61 nm² by 32.5 Å, with a dipole correction. Its k-mesh is 2×2 shifted for structures and 3×3 shifted for energies, which are extrapolated from a Gaussian smearing of 0.2 eV. Each energy had a search for lower electronic states. rev-vdW-DF2's also tested for a magnet, and the other methods have spin only where it found one. In a bond or a structure the slab's atoms are marked (s) and the layer's (l), and z is from the slab's highest atom under the layer alone. Atoms count as bonded within 1.22 times the sum of their covalent radii plus 0.1 Å, and hollows of different stacking aren't told apart. Wavenumbers are with the slab held still, so by the reduced mass the stretch of a bond to one of its atoms is too low, by up to about half where that atom is much the lighter. The layer is held still too, so the stretch of a heavy atom's bond to one of its light atoms can be several times too low. The layer's copies are spectators, and whatever the equation names is added to them. Every structure has that same count, which stay whole on the slab but are arranged anew, and its energy is taken against the layer alone, as its own search arranged it, which needn't be the lowest way. What is added can squeeze the spectators into the rest of a small cell, which can cost more than on a wide face at this coverage. Only a metal atom that is added, bare or in a complex, may bond to spectators, and not if one of its ligands is their like. Any other bond to one counts as another species, and so as another step. Whether such a layer would form, or last at a process's temperature, isn't tested here. Each reactant and product is at its lowest found, in a cell of its own with the whole layer. But Ir(MeCp)(chd)* was sought by landing the free molecule, so a lower form may lie behind a barrier. A path may pass through such a form, and the values still count from the given one.", "the_layer_alone_in_rev-vdW-DF2": {"copies_by_their_bonds": {"C to 1 Ir": 9}}, "search": "The learned potential PET-MAD began 18 scans and 40 guesses with the bonds half made, tried tops in 64 further arrangements of the spectators, and refined the lowest. DFT tried 3 of its lowest paths, and a lower one may exist. Moves between sites, of the spectators too, are taken to be faster than the step.", "known_errors": ["Against 15 barriers of small molecules on Ru, Rh, Ir and NiAl, derived from measurements (three are those of functionals that match molecular beams, one of them RPBE), the mean absolute error was 0.41 eV (46% of the mean size) in rev-vdW-DF2, 0.50 (55%) in r²SCAN+rVV10, 0.35 (39%) in optB88-vdW and 0.16 (18%) in RPBE. On average rev-vdW-DF2 put the 7 from the gas 0.56 eV (77%) too low, the 5 splittings on the surface 0.29 eV (31%) too low and the 3 recombinations 0.28 eV (22%) too high. In rev-vdW-DF2, 29 differences between them of over 0.2 eV (0.87 on average) were 58% off, and 86% had the right sign. So rev-vdW-DF2 missed our pass mark (0.2 eV and 25%, with differences under 50% off and 85% right in sign). RPBE met it. Trends between faces are barely tested. No measured case had a halogen, a precursor or a large ligand, or was on Mo or a silicide.", "In all 26 whole reactions that were checked against tabulated enthalpies (of metal halides, carbonyls and RuO₄), all four methods put the way from the gaseous precursor to the film too far uphill, by a mean 1.6 to 1.9 eV a molecule (47% to 57% of the mean size). Their spread doesn't show this error, and how it's shared among the steps is unknown.", "That check is of clean faces. Among spectators only two values were checked, water's binding among O on Ru and CO's barrier to burning among O on Rh (with 0.44 of a layer, against the measured 0.5), and the mean absolute error was 0.18 eV (20% of the mean size) in rev-vdW-DF2, 0.33 (37%) in r²SCAN+rVV10, 0.18 (21%) in optB88-vdW and 0.27 (30%) in RPBE. These are too few for a pass.", "A lower arrangement may exist. A fragment that is no step's reactant has seldom had such a start.", "Of 161 random states and tops on covered faces, a search twice as long from another seed found one lower by over 0.1 eV for 29 (18%), by 1.12 eV at most, and only a higher one for 25. It found one for 1 of the 2 that had none.", "In 14 random cases with no spin in the narrower cells, VASP's r²SCAN+rVV10 gave the saddles' heights over their two ends within 0.008 eV of this program's on average (1.0% of their mean size), and 0.04 eV at worst."], "outcome": "The top is a saddle that was converged on DFT's forces, with a negative curvature along its mode. DFT relaxations from its two sides gave the structures before and after it. Those could stop at 0.05 eV/Å, so either may be a shelf and no true minimum.", "top_above_the_reactants_eV": {"covered": {"rev-vdW-DF2": 0.07, "r²SCAN+rVV10": 0.06, "optB88-vdW": 0.16, "RPBE": 0.02, "range": "0.14 eV, of values near zero (0.10 eV without RPBE)"}, "clean": {"rev-vdW-DF2": 0.49, "r²SCAN+rVV10": 0.63, "optB88-vdW": 0.49, "RPBE": 0.03}}, "top_above_the_free_molecule_eV": {"covered": {"rev-vdW-DF2": -0.88, "r²SCAN+rVV10": -1.13, "optB88-vdW": -1.08, "RPBE": 0.76, "range": "1.89 eV, 196% of their mean size (0.25 eV without RPBE)", "signs": "differ, but only by RPBE's"}, "clean": {"rev-vdW-DF2": -0.69, "r²SCAN+rVV10": -0.94, "optB88-vdW": -0.78, "RPBE": 0.57}}, "rise_of_the_top_from_the_clean_face_eV": {"rev-vdW-DF2": -0.19, "r²SCAN+rVV10": -0.2, "optB88-vdW": -0.3, "RPBE": 0.2, "range": "0.50 eV, 225% of their mean size (0.11 eV without RPBE)", "signs": "differ, but only by RPBE's"}, "rates": {"about": "By transition-state theory, at kT/h over the highest in free energy of the top and the two sides, with no tunnelling, diffusion or count of equivalent paths. Where two fragments meet, a constant is per site, and is to be multiplied by both coverages. The adsorbate's atoms vibrate harmonically on a rigid slab, with imaginary modes and those under 50 cm⁻¹ raised to that, which understates the entropy of what is loosely bound. They leave out the layer's own vibrations and the entropy of its arrangements. The products apart have no energy here, so no rise to them is counted.", "°C": [200, 300, 400], "forward": {"rev-vdW-DF2_zero_point_change_to_the_top_eV": -0.11, "rev-vdW-DF2_prefactor_over_the_top_at_300_°C_per_s": "1.4e+12", "log10_rate_constant_per_s": {"rev-vdW-DF2": [12.5, 12.4, 12.4], "r²SCAN+rVV10": [12.7, 12.6, 12.6], "optB88-vdW": [11.6, 11.7, 11.8], "RPBE": [13.0, 12.9, 12.8], "range": [1.4, 1.2, 1.0], "range_without_RPBE": [1.1, 0.9, 0.8]}}, "from_the_gas": {"about": "Of an ideal gas that is trapped at every collision, and then either leaves or takes this step, on 15 sites a nm². It assumes a free way to where the path begins, which may be a ready hole in the layer, so the real chance may be orders of magnitude lower.", "collisions_per_site_and_s_at_10_Pa": [4300.0, 3900.0, 3600.0], "log10_chance_per_collision_if_the_way_in_is_free": {"rev-vdW-DF2": [0.0, 0.0, 0.0], "r²SCAN+rVV10": [0.0, 0.0, 0.0], "optB88-vdW": [0.0, 0.0, 0.0], "RPBE": [-13.0, -11.5, -10.5], "range": [13.0, 11.5, 10.5], "range_without_RPBE": [0.0, 0.0, 0.0]}}}, "in_rev-vdW-DF2": {"apart": {"Ir(MeCp)(chd)*": "no bond to the slab", "H*": "H to 1 Ir"}, "along_the_path": {"before": {"eV_against_the_top_on_the_structures_mesh": -0.06, "parting_C21–H23_Å": 1.21, "bonded": "H to 1 Ir"}, "top": {"eV_against_the_top_on_the_structures_mesh": 0.0, "parting_C21–H23_Å": 1.45, "bonded": "H to 1 Ir"}, "after": {"eV_against_the_top_on_the_structures_mesh": -0.56, "parting_C21–H23_Å": 2.67, "bonded": "H to 1 Ir"}}, "at_the_top": {"bonds_to_the_slab_Å": {"H23–Ir(s)": [1.71]}, "own_bonds_Å": {"Ir1–C6": 2.26, "C2–C6": 1.49, "Ir1–C7": 2.2, "C6–C7": 1.44, "Ir1–C9": 2.2, "C7–C9": 1.44, "Ir1–C11": 2.19, "C9–C11": 1.44, "Ir1–C13": 2.23, "C6–C13": 1.44, "C11–C13": 1.44, "Ir1–C15": 2.16, "Ir1–C17": 2.17, "C15–C17": 1.43, "Ir1–C19": 2.15, "C17–C19": 1.43, "C19–C21": 1.44, "C21–C24": 1.52, "Ir1–C27": 2.2, "C15–C27": 1.43, "C24–C27": 1.51}, "bader_charge_e": 0.67, "bader_charges_e": {"Ir1": 0.56, "C2": 0.05, "C6": -0.05, "C7": -0.09, "C9": -0.09, "C11": -0.1, "C13": -0.09, "C15": -0.08, "C17": -0.07, "C19": -0.09, "C21": -0.04, "C24": 0.08, "C27": -0.07}, "work_function_eV": {"the_layer_alone": 6.1, "with_it": 4.33}, "wavenumbers_cm-1": "500i 23 28 42 48 55 76 98 135 143 171 199 259 304 337 346 364 374 397 410 473 547 557 579 589 599 618 727 800 815 826 830 853 865 878 890 896 910 912 929 952 962 996 1012 1016 1022 1030 1045 1070 1087 1114 1132 1176 1215 1217 1280 1291 1322 1346 1354 1369 1371 1375 1407 1416 1430 1437 1439 1460 1497 2923 2954 2964 3010 3020 3042 3047 3068 3091 3112 3135 3137 3147 3157", "to_the_nearest_spectators_Å": ["H10–O(l) 2.66", "H8–O(l) 2.67", "H26–O(l) 2.68"], "structure_Å": "Ir1 0.00 0.00 4.93; C2 2.18 2.55 5.34; H3 2.86 2.01 6.02; H4 2.23 3.62 5.59; H5 2.56 2.44 4.32; C6 0.78 2.06 5.47; C7 -0.24 2.13 4.46; H8 -0.10 2.52 3.45; C9 -1.48 1.62 4.99; H10 -2.43 1.57 4.48; C11 -1.21 1.18 6.33; H12 -1.93 0.74 7.02; C13 0.18 1.45 6.62; H14 0.69 1.23 7.56; C15 0.65 -2.02 5.35; H16 1.01 -2.29 6.35; C17 1.54 -1.44 4.39; H18 2.60 -1.29 4.60; C19 0.93 -0.90 3.21; H20 1.51 -0.25 2.55; C21 -0.37 -1.32 2.75; H22 -0.96 -0.55 2.23; H23 -0.08 -2.02 1.52; C24 -1.13 -2.36 3.57; H25 -2.21 -2.23 3.43; H26 -0.87 -3.39 3.26; C27 -0.74 -2.07 5.00; H28 -1.45 -2.32 5.78; Ir(s) 0.00 -2.13 -0.19; O(l) -3.89 -0.06 2.98; O(l) 1.34 4.72 2.95; O(l) 1.51 -4.58 3.00"}}, "notes": ["Ir(MeCp)(chd)* is bound differently on the clean face (C to 1 Ir), so the two faces' values are of unlike states.", "In RPBE the reactant lies above the free molecule at this structure, so barriers and rates from that state mean little there."], "doubts": ["The barrier to getting through the layer from the gas has no estimate here, and may be what limits this step.", "Some of these results are doubtful; see the notes after them."], "notes_on_the_results": {"doubts": ["Ir(MeCp)(chd)* has no bond to the surface, but a Bader charge of +0.40 e in rev-vdW-DF2. The energy of such a transfer of charge depends on the cell's area, and these functionals tend to overstate it."]}, "run_times": ["a search for a fragment's layers with the learned potential PET-MAD (212 atoms): 5,103 s on 16 vCPUs (AMD EPYC).", "anneals by molecular dynamics, and relaxations with a learned potential, and not DFT (168 atoms): 141 s on one shared H100.", "relaxations with a learned potential, and not DFT (168 atoms): 1 s on one shared H100.", "rev-vdW-DF2 relaxation of a slab in our DFT code, 4 runs (168 atoms): 200 to 463 s each on 16 vCPUs (AMD EPYC, Intel Xeon).", "a run of our DFT code that needed more memory, 3 runs (168 to 196 atoms): 357 to 988 s each on 16 vCPUs (Intel Xeon).", "rev-vdW-DF2 single point on a slab in our DFT code, with a search for lower electronic states, 3 runs (168 to 196 atoms): 722 to 1,382 s each on 32 vCPUs (AMD EPYC, Intel Xeon).", "a search for a fragment's poses with the learned potential PET-MAD (178 atoms): 1,003 s on 16 vCPUs (AMD EPYC).", "a search for a step's saddles with the learned potential PET-MAD, 2 runs (178 to 196 atoms): 1,898 to 3,574 s each on 16 vCPUs (AMD EPYC, Intel Xeon).", "a search for a fragment's poses among spectators with the learned potential PET-MAD (196 atoms): 1,370 s on 16 vCPUs (AMD EPYC).", "rev-vdW-DF2 search for a saddle and its ends in our DFT code, with the learned potential PET-MAD choosing the steps (196 atoms): 17,082 s on 16 vCPUs (Intel Xeon).", "r²SCAN+rVV10 single point on a slab in our DFT code, with a search for lower electronic states, 2 runs (168 to 196 atoms): 895 to 2,145 s each on 16 vCPUs (AMD EPYC, Intel Xeon).", "optB88-vdW single point on a slab in our DFT code, with a search for lower electronic states, 2 runs (168 to 196 atoms): 328 to 353 s each on 16 vCPUs (AMD EPYC, Intel Xeon).", "RPBE single point on a slab in our DFT code, with a search for lower electronic states, 2 runs (168 to 196 atoms): 244 to 374 s each on 16 vCPUs (AMD EPYC, Intel Xeon).", "rev-vdW-DF2 single point on a slab in our DFT code, with a search for lower electronic states (168 atoms): 229 s on 16 vCPUs (Intel Xeon).", "rev-vdW-DF2 force constants of an adsorbate by finite differences in our DFT code, 5 runs (196 atoms): 1,957 to 5,962 s each on 16 vCPUs (AMD EPYC, Intel Xeon)."]}